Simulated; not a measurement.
{"material": "amorphous SiO₂/largely crystalline HfO₂ with an oxide layer of 50% Al and 50% Zr", "family": "dipole layers between amorphous silica and largely crystalline hafnia", "design": {"dopant": "Al", "codopant": "Zr", "share": 50}, "added_cations_1e14_per_cm2": {"Al": 3.63, "Zr": 3.63}, "method": "Learned potentials made this structure. NEP89 quenched the two films, and PET-MAD relaxed them, and then, with every mass set to 25 u, melted the middle of the stack at 5000 K, held it at 3200 K for 4.5 ps, cooled it to 1400 K in 9 ps and then to 100 K, and relaxed it. r²SCAN at 500 eV (PAW, Γ point, dipole correction) then relaxed it for up to 12 steps, towards 0.12 eV/Å. Atoms tagged 0 stayed where the potentials put them, and those tagged 2 moved as one body. The undoped stacks' and crystalline oxides' values were calculated beforehand in the DFT code, with the same PAW files. A threshold shift is the vacuum step of a blank, which is the same stack with a layer of HfO₂, less this stack's.", "check_against_measurements": "This method missed its check: for six elements, differences between mean shifts were 0.32 V off, where 0.25 was allowed and predicting no change gives 0.44. That supports a large change's direction, and not its size. The other quantities are unchecked. Measured with Al alone, in other stacks: +40 mV for each 10¹⁴/cm² (Suarez-Segovia et al., IEEE Electron Device Letters), and +0.12 V for 0.56 nm of its oxide (Zheng et al., IEEE Transactions on Electron Devices, 2022). No measured shift was compared for Zr.", "limits": "There is no silicon channel, gate metal or fixed charge, and the layer was put at the interface by hand. The potentials have no explicit long-range electrostatics. PET-MAD's energies favour large dipoles more than r²SCAN's do, so it probably exaggerates differences between layers. The slab's free faces can set its gap. The melt's height is fixed by an assumed volume for each oxide, which the added thickness mostly repeats.", "note": "This is one small glass. Its step scatters from glass to glass by 0.6 to 1.2 V, depending on the layer, so only the mean of many is a prediction. A state's shares are as the DFT code divides it among the atoms, and another division would give other shares.", "zero_of_the_shifts": "The blank only adds HfO₂ to HfO₂, which should shift nothing, yet its vacuum step lies 0.26 ± 0.05 V from that of the stack with no layer, for an unknown cause. So the zero of these shifts is unsure by about that much, and those from the blank were mostly more negative than the measured ones.", "threshold_shift_of_all_cells_V": {"mean": 0.092, "standard_error": 0.076, "cells": 128, "mean_from_the_stack_with_no_layer": 0.357}, "r2SCAN": {"vacuum_step_hafnia_less_silica_eV": -1.554, "slab_gap_eV": 4.271, "highest_filled_state_shares": {"O": 0.94, "Si": 0.0, "Hf": 0.05, "Al": 0.0, "Zr": 0.01}, "lowest_empty_state_shares": {"O": 0.37, "Si": 0.01, "Hf": 0.24, "Al": 0.01, "Zr": 0.39}, "threshold_shift_V": 0.82, "largest_force_left_eV_per_angstrom": 0.038, "dopants": {"Al": {"effective_coordination_number": 4.04, "oxygen_bond_angstrom": 1.783, "share_of_its_oxygens_on_Si": 0.42, "share_of_its_oxygens_on_Hf": 0.33}, "Zr": {"effective_coordination_number": 5.39, "oxygen_bond_angstrom": 2.089, "share_of_its_oxygens_on_Si": 0.38, "share_of_its_oxygens_on_Hf": 0.57}}, "Si_O_Si_bridges": 41, "oxygens_on_one_Si": 14, "O_O_bonds": 0}, "structure_from_the_learned_potentials": {"cell_angstrom": [10.5, 10.5, 29.0], "elements": "O O Si O O O O O O O Si O O O Si Si O O Si Si O O Si Si O O Si O Si Si O Si Si Si Si Si O Si Si O Si O Si O O O O O Si O O O O O O Si O O O O O O O Si O O Si O O O O O O Hf Hf Hf O O O Hf O O O O O Hf O O O Hf Hf Hf O O O Hf O O O O O Hf O O O O O O O Hf O O O O Hf O Hf O O Hf Hf O O O Hf O O O O O Hf O Hf Hf Hf Hf O Hf O O O Hf O Hf O O Al O O O O O Zr O Al O Al Zr Zr O O Al O O Zr O", "tags": "1010001011010010111101101000001110001111111110101111000010000010000101112211222121112211111212222121121221212212111112122111222222211112111222211111111111111111111111", "positions_angstrom": [[8.799, 9.142, 10.03], [10.096, 2.97, 6.175], [3.691, 0.046, 14.855], [10.276, 7.886, 8.298], [8.275, 9.634, 7.655], [0.673, 5.413, 7.417], [8.146, 6.494, 10.497], [6.567, 9.819, 5.51], [1.304, 6.157, 9.788], [2.66, 0.239, 16.128], [7.968, 6.648, 6.524], [9.903, 0.608, 15.906], [10.433, 0.871, 7.72], [6.603, 4.826, 8.516], [9.394, 6.411, 11.567], [10.237, 1.318, 6.165], [7.985, 2.515, 15.562], [10.399, 4.456, 16.159], [10.156, 1.424, 12.17], [2.323, 5.481, 10.888], [8.426, 7.992, 5.668], [3.501, 1.794, 11.191], [8.714, 1.17, 14.928], [3.906, 7.888, 8.074], [5.393, 8.187, 12.05], [9.047, 0.356, 5.541], [1.273, 0.52, 8.551], [5.052, 3.951, 6.695], [8.095, 9.594, 6.042], [8.754, 8.41, 8.607], [7.696, 3.977, 10.523], [4.753, 7.342, 10.839], [3.154, 2.602, 9.824], [2.573, 0.771, 6.011], [4.541, 2.48, 7.146], [5.128, 10.182, 6.175], [3.01, 0.328, 13.411], [1.317, 5.177, 16.341], [10.261, 9.248, 10.748], [10.401, 7.721, 11.346], [7.018, 5.373, 10.003], [5.671, 6.007, 10.608], [2.745, 1.711, 12.619], [2.912, 4.171, 10.099], [2.066, 4.987, 12.42], [2.347, 10.496, 7.446], [9.239, 1.642, 13.483], [4.578, 6.407, 7.925], [9.285, 3.711, 10.235], [9.996, 4.914, 11.137], [3.33, 6.707, 11.204], [9.634, 2.266, 10.884], [7.896, 7.128, 8.093], [5.435, 1.147, 6.857], [3.135, 2.264, 6.349], [9.962, 4.317, 7.138], [10.135, 10.32, 11.94], [4.354, 2.448, 8.752], [2.32, 7.533, 7.836], [6.473, 6.124, 6.167], [8.878, 5.3, 6.414], [1.109, 0.936, 5.33], [4.425, 8.318, 9.564], [0.96, 6.769, 8.311], [9.624, 3.639, 8.584], [4.681, 8.892, 7.061], [5.628, 5.337, 7.318], [1.82, 1.881, 9.232], [3.78, 10.468, 5.251], [1.47, 8.523, 15.028], [1.158, 1.911, 12.45], [0.898, 9.903, 9.723], [5.767, 5.698, 21.738], [7.022, 2.196, 23.319], [8.645, 4.032, 17.05], [6.048, 2.266, 19.603], [8.49, 5.7, 21.925], [5.768, 2.197, 21.737], [5.73, 0.447, 23.694], [3.382, 7.438, 18.426], [5.728, 7.453, 23.694], [2.58, 4.119, 16.327], [4.636, 0.528, 20.024], [9.258, 5.652, 18.234], [0.475, 3.949, 23.686], [9.606, 7.448, 22.212], [2.012, 9.126, 17.956], [9.847, 7.493, 19.992], [5.02, 4.102, 15.252], [3.273, 0.411, 18.419], [8.591, 0.53, 18.4], [7.024, 9.195, 23.319], [7.22, 0.376, 19.879], [3.242, 2.199, 21.934], [5.77, 9.193, 21.736], [9.604, 3.948, 22.211], [0.476, 0.448, 23.687], [7.248, 7.604, 19.884], [8.492, 9.197, 21.926], [4.573, 3.792, 20.027], [1.774, 6.026, 15.015], [4.354, 7.451, 22.224], [9.941, 9.294, 18.062], [8.171, 7.446, 23.742], [2.916, 3.948, 23.746], [1.84, 4.116, 19.608], [5.728, 3.951, 23.694], [9.959, 3.96, 20.165], [8.169, 3.948, 23.738], [1.767, 9.197, 23.319], [7.113, 3.96, 19.807], [0.474, 7.448, 23.687], [4.672, 7.406, 20.05], [9.579, 2.351, 18.128], [6.046, 5.622, 19.581], [7.024, 1.688, 17.802], [0.575, 2.296, 19.607], [0.518, 5.692, 21.73], [7.758, 5.368, 15.583], [1.768, 5.696, 23.318], [7.023, 5.698, 23.319], [4.41, 5.527, 18.217], [4.518, 9.203, 18.23], [6.711, 6.65, 17.778], [9.605, 0.449, 22.213], [3.24, 9.201, 21.934], [2.915, 0.449, 23.749], [3.24, 5.7, 21.932], [0.514, 2.196, 21.732], [8.171, 0.447, 23.741], [4.356, 0.449, 22.225], [9.881, 0.505, 20.025], [8.528, 7.55, 18.306], [0.782, 9.132, 19.683], [5.992, 9.214, 19.633], [4.356, 3.951, 22.222], [4.968, 0.939, 15.248], [3.28, 3.746, 18.308], [1.482, 6.053, 17.715], [0.517, 9.194, 21.732], [8.488, 2.197, 21.925], [1.769, 2.198, 23.318], [2.914, 7.448, 23.747], [0.458, 5.676, 19.594], [4.215, 6.487, 14.062], [3.894, 7.119, 16.479], [2.924, 7.504, 15.056], [3.349, 2.823, 13.587], [8.917, 6.508, 13.108], [7.625, 10.469, 14.941], [7.358, 9.335, 17.651], [4.568, 2.155, 17.904], [3.158, 4.671, 14.11], [4.114, 8.963, 14.628], [7.494, 9.018, 15.868], [6.508, 4.136, 17.304], [8.351, 6.739, 14.71], [5.7, 5.786, 16.249], [0.825, 9.706, 16.322], [6.64, 7.722, 14.838], [2.021, 2.07, 18.17], [5.239, 7.917, 13.719], [8.906, 7.911, 15.965], [1.917, 0.308, 19.894], [5.925, 2.44, 16.166], [1.876, 7.375, 19.835]]}, "structure_after_r2SCAN": {"cell_angstrom": [10.5, 10.5, 29.0], "elements": "O O Si O O O O O O O Si O O O Si Si O O Si Si O O Si Si O O Si O Si Si O Si Si Si Si Si O Si Si O Si O Si O O O O O Si O O O O O O Si O O O O O O O Si O O Si O O O O O O Hf Hf Hf O O O Hf O O O O O Hf O O O Hf Hf Hf O O O Hf O O O O O Hf O O O O O O O Hf O O O O Hf O Hf O O Hf Hf O O O Hf O O O O O Hf O Hf Hf Hf Hf O Hf O O O Hf O Hf O O Al O O O O O Zr O Al O Al Zr Zr O O Al O O Zr O", "tags": "1010001011010010111101101000001110001111111110101111000010000010000101112211222121112211111212222121121221212212111112122111222222211112111222211111111111111111111111", "positions_angstrom": [[8.803, 9.149, 10.028], [10.096, 2.97, 6.175], [3.575, 0.068, 14.74], [10.276, 7.886, 8.298], [8.275, 9.634, 7.655], [0.673, 5.413, 7.417], [8.173, 6.496, 10.451], [6.567, 9.819, 5.51], [1.273, 6.168, 9.786], [2.517, 0.288, 15.982], [7.968, 6.648, 6.524], [9.725, 0.662, 15.829], [10.433, 0.871, 7.72], [6.603, 4.826, 8.516], [9.405, 6.408, 11.533], [10.237, 1.318, 6.165], [7.827, 2.557, 15.42], [10.232, 4.533, 15.975], [10.116, 1.438, 12.112], [2.32, 5.482, 10.831], [8.426, 7.992, 5.668], [3.473, 1.843, 11.166], [8.574, 1.222, 14.803], [3.906, 7.888, 8.074], [5.371, 8.23, 11.992], [9.047, 0.356, 5.541], [1.273, 0.52, 8.551], [5.052, 3.951, 6.695], [8.095, 9.594, 6.042], [8.754, 8.41, 8.607], [7.684, 3.987, 10.529], [4.751, 7.352, 10.802], [3.136, 2.622, 9.787], [2.573, 0.771, 6.011], [4.541, 2.48, 7.146], [5.128, 10.182, 6.175], [2.911, 0.326, 13.288], [1.148, 5.245, 16.162], [10.266, 9.251, 10.744], [10.411, 7.724, 11.337], [7.029, 5.382, 9.99], [5.694, 6.034, 10.597], [2.679, 1.749, 12.565], [2.907, 4.197, 10.016], [2.03, 4.968, 12.34], [2.347, 10.496, 7.446], [9.162, 1.694, 13.387], [4.578, 6.407, 7.925], [9.266, 3.707, 10.219], [9.989, 4.898, 11.128], [3.337, 6.693, 11.155], [9.597, 2.238, 10.81], [7.896, 7.128, 8.093], [5.435, 1.147, 6.857], [3.135, 2.264, 6.349], [9.962, 4.317, 7.138], [10.143, 10.326, 11.94], [4.354, 2.448, 8.752], [2.32, 7.533, 7.836], [6.473, 6.124, 6.167], [8.878, 5.3, 6.414], [1.109, 0.936, 5.33], [4.42, 8.34, 9.547], [0.96, 6.769, 8.311], [9.624, 3.639, 8.584], [4.681, 8.892, 7.061], [5.628, 5.337, 7.318], [1.804, 1.897, 9.208], [3.78, 10.468, 5.251], [1.334, 8.573, 14.878], [1.097, 1.978, 12.403], [0.904, 9.908, 9.723], [5.586, 5.771, 21.566], [6.841, 2.269, 23.148], [8.482, 4.109, 16.894], [5.88, 2.331, 19.44], [8.309, 5.773, 21.753], [5.587, 2.27, 21.566], [5.549, 0.52, 23.522], [3.218, 7.505, 18.263], [5.547, 7.526, 23.522], [2.4, 4.168, 16.169], [4.468, 0.609, 19.852], [9.105, 5.722, 18.071], [0.294, 4.022, 23.514], [9.425, 7.522, 22.041], [1.845, 9.178, 17.794], [9.681, 7.56, 19.831], [4.886, 4.169, 15.151], [3.109, 0.48, 18.258], [8.437, 0.599, 18.238], [6.843, 9.268, 23.148], [7.062, 0.441, 19.727], [3.061, 2.272, 21.762], [5.589, 9.266, 21.564], [9.424, 4.021, 22.04], [0.295, 0.521, 23.515], [7.087, 7.69, 19.74], [8.311, 9.27, 21.754], [4.396, 3.862, 19.859], [1.639, 6.077, 14.843], [4.173, 7.524, 22.052], [9.779, 9.36, 17.915], [7.99, 7.52, 23.571], [2.736, 4.022, 23.574], [1.668, 4.191, 19.436], [5.548, 4.024, 23.523], [9.787, 4.036, 19.993], [7.988, 4.021, 23.566], [1.586, 9.27, 23.147], [6.94, 4.02, 19.68], [0.294, 7.521, 23.515], [4.505, 7.468, 19.88], [9.401, 2.428, 17.973], [5.876, 5.678, 19.432], [6.841, 1.723, 17.651], [0.397, 2.378, 19.44], [0.337, 5.766, 21.558], [7.6, 5.421, 15.444], [1.587, 5.769, 23.146], [6.842, 5.772, 23.147], [4.263, 5.584, 18.045], [4.353, 9.27, 18.07], [6.568, 6.694, 17.646], [9.424, 0.522, 22.042], [3.059, 9.274, 21.762], [2.735, 0.522, 23.577], [3.059, 5.773, 21.76], [0.334, 2.269, 21.56], [7.99, 0.52, 23.569], [4.175, 0.522, 22.053], [9.717, 0.582, 19.858], [8.372, 7.612, 18.164], [0.62, 9.193, 19.52], [5.833, 9.285, 19.468], [4.175, 4.024, 22.05], [4.867, 0.935, 15.138], [3.11, 3.82, 18.144], [1.319, 6.11, 17.542], [0.336, 9.267, 21.56], [8.307, 2.271, 21.753], [1.588, 2.271, 23.146], [2.733, 7.522, 23.575], [0.294, 5.745, 19.424], [4.124, 6.521, 13.957], [3.721, 7.174, 16.333], [2.78, 7.543, 14.891], [3.285, 2.812, 13.583], [8.874, 6.519, 13.051], [7.509, 10.503, 14.766], [7.201, 9.393, 17.494], [4.395, 2.235, 17.736], [3.073, 4.68, 14.043], [3.988, 8.987, 14.521], [7.373, 9.079, 15.726], [6.375, 4.183, 17.167], [8.243, 6.783, 14.611], [5.558, 5.859, 16.119], [0.674, 9.748, 16.167], [6.524, 7.761, 14.747], [1.853, 2.14, 18.019], [5.134, 7.961, 13.64], [8.781, 7.966, 15.853], [1.759, 0.362, 19.726], [5.769, 2.484, 16.027], [1.71, 7.437, 19.674]]}, "run_times": ["melt and quench of 2 cells with the learned potential PET-MAD, 64 runs (166 atoms): 2,160 to 4,729 s each on 4 vCPUs (Intel Xeon).", "r²SCAN relaxation, 128 runs (166 atoms): 83 to 837 s each on 16 vCPUs (AMD EPYC, Intel Xeon).", "HSE06 single point, 4 runs (166 atoms): 379 to 714 s each on 16 vCPUs (AMD EPYC, Intel Xeon)."]}